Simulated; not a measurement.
{"property": "capture of carriers at a defect's level", "host": "β-Ga₂O₃", "formula": "Ga2O3", "space_group": "C2/m", "defect": "Tc on a site of Ga", "symbol": "Tc_Ga", "level": "(+3/+2)", "lies_on": "site 2 of Ga's 2 kinds (6 O at a mean 2.00 Å in the crystal)", "method": "Every value is calculated by DFT, and not measured, in our plane-wave PAW DFT code. Each is under its method's name: the screened hybrid HSE06; DD-r²SCAN, which is r²SCAN with a share of 1/ε∞ = 0.265 of unscreened exact exchange; the middle-range hybrid HISS; or plain r²SCAN, whose gap is too narrow. The cell has 170 sites, on r²SCAN's lattice, with one mean-value k-point and smooth cutoffs centred on 510 eV (HSE06 and HISS) and 540 eV (DD-r²SCAN and r²SCAN). Each charge's start came from a search of many sites, shapes and spins in r²SCAN and HSE06. HSE06 relaxed those starts. To find two states that a downhill path joins, one charge's structure is then given the other charge and relaxed. Each method relaxed both states at those spins, and followed each along the line through the minima, with closed shells kept unpolarised. Lower electronic states were searched for at both minima's structures, and not at the other points. The points take a looser SCF tolerance than the default, which moved a test's energy by under 0.2 meV. Where the carrier leaves its orbital on the defect, the difference of the two curves is extended as a straight line. Levels have Kumagai and Oba's correction (Phys. Rev. B 89, 195205), and count from that method's own band edges. The ions beyond the cell are added, as a second vibration that a point charge displaces, to the relaxation energies, Huang–Rhys factors, light, barriers and cross-sections. Cross-sections follow Alkauskas, Yan and Van de Walle (Phys. Rev. B 90, 075202), on each method's anharmonic curves. All take HSE06's electron–phonon coupling with the bands within 26 meV of the edge, uncorrected for the cell's charge, and a point charge's Sommerfeld factor at HSE06's harmonic mean mass. That analysis is by our own code. There is no spin–orbit coupling, dispersion term, vibrational entropy or narrowing of the gap by vibrations.", "lab_check": {"result": "This kind missed most of the marks that were set before it was compared with measurements. Only its levels passed. The figures are HSE06's, mostly for Si, Ge and GaN, and no gate oxide or silicon nitride was checked.", "levels": "Passed in HSE06 and DD-r²SCAN, and missed in the other two. 55 of 57 were found, and missed by 0.13 eV on average (10% of the gap), and by up to 0.67. DD-r²SCAN's missed by 0.13, HISS's by 0.18 and r²SCAN's by 0.28. Differences within a host missed by 0.14 eV, which is 90% of their mean size, though those over 0.2 eV had the right sign in 93% of pairs. The only three in oxides (Ga₂O₃ and ZnO) were all about 0.4 eV too shallow (34 to 71% of their depth). HSE06's gaps of GaN and AlN are 8% too narrow, and the other hybrids' 5 to 16% too wide. Oxides' gaps may be further off.", "relaxation_energies": "Missed. 20 were too large by 0.17 eV on average (53% of the measured mean), as an offset and not a factor, and the other hybrids' were larger still. In GaN about 0.07 eV of that comes from how the measured ones are defined. Changes within a host were good to 28%, and those over 0.1 eV had the right sign in 96% of pairs. Ten phonon energies were 37% too low, largely as they leave out the ions beyond the cell.", "light": "Missed. All 16 energies were too low, by 0.45 eV on average (17%; DD-r²SCAN's missed by 12% and HISS's by 11%) and by up to 1.3 in ZnO, though changes over 0.2 eV within a host all had the right sign. Ten widths in GaN were within 11% on average, but their order was unreliable.", "cross_sections": "Missed badly. 30 of 44 got a value. The 16 that release under three times their relaxation energy were off by a median factor of 10, and by up to 10⁵. The other 14 were off by a median factor of about 6,000, and by up to 10¹⁰ or more, nearly all too low, as were all 7 at attractive centres.", "barriers": "Missed. The cross-sections' own had a value for only 11, which missed by 0.02 eV on average, or as much as their size. Of the 16 classical barriers on the curves, 8 were under 0.1 eV, and the rest were 0.12 to 2.3 eV. So a high barrier or a small cross-section here doesn't show that the real capture is slow."}, "known_error": "A random sample, of 69 levels of 25 defects, was repeated in HSE06 in a cell about twice as large, at one k-point. In gaps over 2 eV the levels moved by 0.3% of the gap on average, the relaxation energies by 1.5% of their mean and the barriers by 5% of theirs. In narrower gaps those were 1.3%, 7% and 27%, the last mostly in a few cases. Cross-sections typically moved under twofold, but at worst by over 10⁵ (in Ge). By the later, fuller set of those repeats, about one in nine distances between the minima, and one in seven Huang–Rhys factors, moved by 10% or more. Searching 26 crossings in all coordinates changed their barriers by about 20% of their mean, and lowered 5 by over 0.1 eV. In a small cell, VASP's HSE06 repeated 172 sums of the two relaxation energies to 0.3% of their mean in the wider gaps, and to 0.5% in the narrower. In one more it ended in another electronic state, and was 55% higher. A barrier that rests on an extended curve is rough. Searching 47 defects again, with three times the random moves, found a state that was over 0.1 eV lower at 5 of their 154 stable charges (3%), all in oxides.", "definitions": "Q is the mass-weighted distance along the straight line from the higher charge's minimum (x = 0) to the lower's (x = 1). A charge's relaxation energy is its energy at the other's structure above its own minimum. Its phonon energy is from the cell's curvature along Q about that minimum, and its Huang–Rhys factor counts the phonons in its relaxation. A barrier on the curves is the least classical energy at which the two states meet, with the carrier at its band's edge. Tunnelling or a crossing off the line can make a real activation energy far lower, and a repulsive centre's field adds to it. Marcus's is (released − λ)²/4λ, for the mean relaxation energy λ, where the two are within twofold. A capture is inverted if it releases more than the final charge's relaxation energy. Light's energies are vertical ones, between the level and that band's edge. They're given where they lie in the gap and both charges keep the carrier on the defect, and don't show that it glows. A width is at half height, for a Gaussian. It takes one vibration along the line for all those in the cell, and so is narrower than they would give wherever soft and stiff ones both take part. A cross-section is for direct capture by many phonons alone, into one final structure, and is the coefficient over √(3kT/m), with the density-of-states mass. It leaves out capture through excited or hydrogen-like states, other vibrations, Auger capture and light, so a real one can be far larger. The carrier is taken to be in its band, though many oxides trap holes by themselves. A host's atom between the sites, with an empty site beside it, has sometimes just swung aside by about 1 Å, with its bonds whole. A small v is a vacancy.", "notes_with_values_in_HSE06_unless_they_name_another_method": ["In this host HSE06 traps a hole with no defect, about 0.24 eV from its band's edge. So a defect binds one only by as much as its level is deeper than that.", "Some of these results are doubtful; see the notes after them."], "band_gap_eV": {"HSE06": 4.21, "DD-r²SCAN": 5.54, "HISS": 5.39, "r²SCAN": 3.02}, "level_above_valence_band_eV": {"HSE06": 0.22, "DD-r²SCAN": 0.58, "HISS": 0.4, "r²SCAN": -0.27}, "distance_between_the_minima_u½Å": {"HSE06": 2.37, "DD-r²SCAN": 2.54, "HISS": 2.7, "r²SCAN": 1.87}, "longest_move_of_an_atom_Å": {"HSE06": 0.13, "DD-r²SCAN": 0.14, "HISS": 0.15, "r²SCAN": 0.12}, "part_of_each_relaxation_energy_from_ions_beyond_the_cell_eV": 0.3, "states": [{"charge": 3, "net_spin_μB": 1, "relaxation_is_a_rough_one_from_an_extended_curve_in": "r²SCAN", "relaxation_energy_eV": {"HSE06": 0.88, "DD-r²SCAN": 0.95, "HISS": 1.02, "r²SCAN": 0.67}, "phonon_energy_meV": {"HSE06": 30, "DD-r²SCAN": 30, "HISS": 30, "r²SCAN": 31}, "Huang_Rhys_factor": {"HSE06": 23.0, "DD-r²SCAN": 25.0, "HISS": 28.0, "r²SCAN": 16.0}}, {"charge": 2, "net_spin_μB": 2, "relaxation_energy_eV": {"HSE06": 0.99, "DD-r²SCAN": 1.08, "HISS": 1.16, "r²SCAN": 0.79}, "phonon_energy_meV": {"HSE06": 32, "DD-r²SCAN": 32, "HISS": 31, "r²SCAN": 35}, "Huang_Rhys_factor": {"HSE06": 25.0, "DD-r²SCAN": 28.0, "HISS": 31.0, "r²SCAN": 18.0}}], "electron_capture": {"reaction": "Tc_Ga(+3) + e⁻ → Tc_Ga(+2)", "centre": "attractive", "energy_released_eV": {"HSE06": 3.99, "DD-r²SCAN": 4.96, "HISS": 4.99, "r²SCAN": 3.29}, "barrier_rests_on_an_extended_curve_in": "HSE06, DD-r²SCAN, HISS and r²SCAN", "barrier_on_the_curves_eV": {"HSE06": "over 2.5", "DD-r²SCAN": "over 2.5", "HISS": "over 2.5"}, "Marcus's_barrier_eV": {"HSE06": "over 2.5", "DD-r²SCAN": "over 2.5", "HISS": "over 2.5", "r²SCAN": 2.26}, "emitted_light_eV": {"HSE06": 3.0, "DD-r²SCAN": 3.88, "HISS": 3.84, "r²SCAN": 2.51}, "its_width_at_0_K_eV": {"HSE06": 0.5, "DD-r²SCAN": 0.52, "HISS": 0.54, "r²SCAN": 0.47}, "doubts_on_the_cross_section": "In HSE06 the capture releases over three times its relaxation energy, where one vibration gives far too little, and other routes usually take over. The coupling along the line is very weak, as it is where symmetry forbids it, so other vibrations, or a band just past the edge, may carry the capture. An attractive centre often captures much faster through its hydrogen-like states.", "direct_multiphonon_cross_section_at_300_K_cm²": {"HSE06": "under 1e-24", "DD-r²SCAN": "under 1e-24", "HISS": "under 1e-24", "r²SCAN": "under 1e-24"}, "in_HSE06": {"coupling_eV_per_u½Å": 0.0034, "coupling_taken_at": "Tc_Ga(+2)", "Sommerfeld_factor_at_300_K": 23.0}}, "hole_capture": {"reaction": "Tc_Ga(+2) + h⁺ → Tc_Ga(+3)", "centre": "repulsive", "energy_released_eV": {"HSE06": 0.22, "DD-r²SCAN": 0.58, "HISS": 0.4, "r²SCAN": -0.27}, "barrier_on_the_curves_eV": {"DD-r²SCAN": 0.04}, "Marcus's_barrier_eV": {"HSE06": 0.14, "DD-r²SCAN": 0.05, "HISS": 0.11, "r²SCAN": 0.34}, "absorbed_light_that_frees_the_carrier_eV": {"HSE06": 1.21, "DD-r²SCAN": 1.66, "HISS": 1.56, "r²SCAN": 0.52}, "doubts_on_the_cross_section": "A point charge overstates the repulsion of so heavy or weakly screened a carrier.", "direct_multiphonon_cross_section_at_300_K_cm²": {"HSE06": "under 1e-24", "DD-r²SCAN": "under 1e-24", "HISS": "under 1e-24", "r²SCAN": "under 1e-24"}, "in_HSE06": {"coupling_eV_per_u½Å": 0.0024, "coupling_taken_at": "Tc_Ga(+3)", "Sommerfeld_factor_at_300_K": 2.8e-09}}, "agreement_between_methods": {"the_level_lies": {"in the gap's lower half": "HSE06, DD-r²SCAN and HISS", "outside the gap": "r²SCAN"}, "the_lower_barrier_on_the_curves_is": {"the hole's": "HSE06, DD-r²SCAN, HISS and r²SCAN"}, "the_electron's_capture_is": {"inverted": "HSE06, DD-r²SCAN, HISS and r²SCAN"}, "the_hole's_capture_is": {"not inverted": "HSE06, DD-r²SCAN, HISS and r²SCAN"}, "range_of_λ_among_the_hybrids_as_percent_of_its_mean": 15}, "atoms_in_HSE06": {"orbital_that_takes_the_carrier": "By Löwdin's projections at x = 0.5 and one k-point, which can make like atoms differ, it has 54% on Tc1 (mostly d), 15% on O3 (mostly p), 8% on O1 (mostly p) and 7% on O4 (mostly p), and 1% on the half of the atoms that is furthest from the defect.", "bonds_and_near_distances_that_change_most_Å_from_+3_to_+2": ["O1–Ga2 2.338 → 2.178", "O3–Ga1 2.180 → 2.020", "O1–Ga3 2.355 → 2.208", "O1–Tc1 1.826 → 1.953", "O3–Tc1 1.834 → 1.947", "Ga4–O1 2.011 → 1.928"], "columns": "atom | place at x = 0, in Å from the defect's middle | move to x = 1, in Å | moments at x = 0 and 1, in μB | Bader charges likewise", "nearest_atoms": ["Tc1 | 0.00 0.00 0.00 | -0.06 0.03 0.04 | 0.79 1.57 | 2.67 2.48", "O1 | 1.75 0.00 0.53 | 0.05 0.01 0.12 | -0.02 0.03 | -1.11 -1.25", "O2 | 0.20 1.41 -1.15 | 0.02 0.01 0.02 | 0.06 0.03 | -1.07 -1.11", "O3 | 0.21 -1.41 -1.15 | 0.04 -0.08 0.02 | 0.06 0.13 | -1.07 -1.21", "O4 | -1.88 0.00 -0.22 | -0.07 -0.02 -0.04 | -0.02 0.04 | -1.15 -1.20", "O5 | -0.23 -1.47 1.41 | -0.01 0.02 0.01 | 0.03 0.03 | -1.27 -1.28", "O6 | -0.23 1.47 1.41 | 0.00 0.04 0.03 | 0.03 0.05 | -1.27 -1.28", "Ga4 | 3.34 0.00 -0.70 | -0.09 0.00 0.08 | 0.00 0.01 | 1.97 1.98"]}, "curves_in_HSE06": {"columns": "x | Q in u½Å | the cell's energy in eV above its own minimum, of Tc_Ga(+3) | of Tc_Ga(+2). Brackets mark a point that the curve leaves out, as one charge's electrons are changing their state there or before it, and a dash one that wasn't obtained.", "points": ["-1.85 | -4.39 | 2.628 | –", "-1.40 | -3.32 | 1.423 | –", "-0.95 | -2.25 | 0.620 | –", "-0.48 | -1.14 | 0.151 | (1.418)", "0.00 | 0.00 | 0.000 | 0.689", "0.25 | 0.59 | 0.038 | 0.391", "0.50 | 1.18 | 0.150 | 0.174", "0.75 | 1.78 | 0.331 | 0.044", "1.00 | 2.37 | 0.580 | 0.000", "1.45 | 3.43 | (0.994) | 0.143", "1.91 | 4.53 | – | 0.610", "2.37 | 5.61 | – | 1.416", "2.83 | 6.70 | – | 2.622"]}, "host_crystal": {"primitive_cell_Å": ["0.0000 3.0398 0.0000", "-1.3888 0.0000 5.6410", "6.1283 -1.5199 0.0022"], "supercell_matrix": [[-2, -2, -1], [-4, 1, 0], [1, -1, -2]], "nearest_image_Å": 12.6, "means_over_directions_in_r²SCAN": {"optical_permittivity": 3.78, "static_permittivity": 11.0, "mean_longitudinal_optical_phonon_meV": 80}, "masses_of_one_band_and_valley_in_HSE06": {"electron": {"density_of_states": 0.27, "harmonic_mean": 0.27}, "hole": {"density_of_states": 3.7, "harmonic_mean": 3.6}}}, "notes_on_the_results": {"notes_with_values_in_HSE06_unless_they_name_another_method": ["This Tc_Ga(+3) lies 0.19 eV above the lowest that was found at that charge, which lies on site 1 of Ga's 2 kinds (4 O at a mean 1.84 Å in the crystal). The level between the two charges' lowest states, which needs a change of site, is at 0.41 eV from the valence band's edge.", "In r²SCAN the level lies outside the gap, so one of the two charges would give up its carrier to a band."]}, "run_times": ["HSE06 relaxation and search for lower electronic states in our DFT code, 4 runs (170 atoms): 27 to 42 s each on one H200.", "HSE06 in our DFT code: both charges' relaxations, the points of both curves, and the searches for lower electronic states (170 atoms): 287 s on one H200.", "HSE06 relaxation of the perfect supercell, and band edges in the primitive cell, in our DFT code (170 atoms): 19 s on one H200.", "HSE06 electron–phonon couplings with the band edges in our DFT code (170 atoms): 196 s on one H200.", "DD-r²SCAN in our DFT code: both charges' relaxations, the points of both curves, and the searches for lower electronic states (170 atoms): 387 s on one H200.", "DD-r²SCAN relaxation of the perfect supercell, and band edges in the primitive cell, in our DFT code (170 atoms): 17 s on one H200.", "HISS in our DFT code: both charges' relaxations, the points of both curves, and the searches for lower electronic states (170 atoms): 339 s on one H200.", "HISS relaxation of the perfect supercell, and band edges in the primitive cell, in our DFT code (170 atoms): 51 s on one H200.", "r²SCAN in our DFT code: both charges' relaxations, the points of both curves, and the searches for lower electronic states (170 atoms): 1,422 s on 32 vCPUs (Intel Xeon).", "r²SCAN relaxation of the perfect supercell, and band edges in the primitive cell, in our DFT code (170 atoms): 20 s on 32 vCPUs (AMD EPYC)."]}